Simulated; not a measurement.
{"formula": "Ni7Pt2Cu", "space_group": "P-1", "property": "magnetic moments under pressure", "method": {"name": "r²SCAN, from cells of slightly less and more volume with the shape and atoms relaxed, at 0 K", "program": "dft", "known_error": "In our tests of r²SCAN on three strongly magnetic metals, the net moment's fall with pressure was within 12% of the measured one in two of them, but three times too small in YFe₂, and in 29 crystals whose d ln m/d ln V was 1 or more, another meta-GGA found no magnetic order in half, and typically differed by a factor of two in the rest."}, "notes": ["The values leave out spin–orbit coupling.", "The remaining notes are on the crystal's structure and ground state.", "r²SCAN can give a metal moments that are too large, or that the real one lacks, and can choose the wrong order."], "values": {"log_moment_slope_with_log_volume": 1.0, "hydrostatic_bulk_modulus_GPa": 197}, "structure": {"cell": {"a": 4.397, "b": 4.414, "c": 6.782, "alpha": 108.59, "beta": 102.27, "gamma": 99.85}, "sites": [["Ni", "1a", 0, 0, 0], ["Ni", "2i", 0.2083, 0.4017, 0.3975], ["Ni", "2i", 0.2962, 0.5944, 0.0971], ["Ni", "2i", 0.4102, 0.8038, 0.8059], ["Pt", "2i", 0.1058, 0.2073, 0.7073], ["Cu", "1f", 0.5, 0, 0.5]], "relaxed_in": "r²SCAN", "starting_structure": "a calculated one from the Alexandria database"}, "ground_state": {"method": "r²SCAN", "program": "dft", "energy_above_hull_meV_per_atom": 38, "magnetic_order": "ferromagnetic"}, "notes_on_the_results": {"notes": ["With 2% less and more volume (steps of 0.02 in ln V), and the shape and atoms relaxed, in the same magnetic order, the pressure changes by +4.13 and −3.76 GPa, which is a bulk modulus of 197 GPa. Each 1% of volume changes a by 0.32%, b by 0.37% and c by 0.32%, and the angles too.", "The integral of the spin density's size, which is 0.72 μB per atom, changes by −1.84% when squeezed and by +2.18% when stretched, so d ln m/d ln V is 1.00. The net moment changes by −0.090 and +0.115 μB per formula unit."]}, "run_times": {"this_property": ["r²SCAN relaxation in a fixed cell, 9 runs (10 atoms, 847 k-points, spin-polarised): from 2.6 min (2 steps) to 6.0 min (4 steps) on 16 vCPUs (Intel Xeon), summing to 37 min."]}}